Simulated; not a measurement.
{"formula": "BaBSe3", "space_group": "P2_1/c", "property": "effective masses", "method": {"name": "r²SCAN+rVV10 without spin–orbit coupling or phonons, as the bare bands' conductivity masses, averaged over each edge's carriers at 300 K", "program": "The DFT code and BoltzTraP2 26.3.1", "known_error": "In our tests against HSE06 with spin–orbit coupling, r²SCAN's mean masses were 8% off for the electrons of 12 semiconductors and 13% off for the holes of nine, which were mostly too light."}, "notes": ["A carrier's mass is the harmonic mean over directions.", "The distance to the next band is the least at one k-point, among the states within 0.1 eV of the edge.", "Coordinates of k are in the reciprocal axes of the conventional cell.", "The remaining notes are on the crystal's structure and ground state.", "The gap in r²SCAN+rVV10 is typically 20 to 30% too narrow, by our tests."], "structure": {"cell": {"a": 8.208, "b": 6.921, "c": 12.024, "beta": 127.72}, "sites": [["Ba", "4e", 0.2249, 0.2126, 0.1441], ["B", "4e", 0.3131, 0.7169, 0.491], ["Se", "4e", 0.1463, 0.5212, 0.3539], ["Se", "4e", 0.2637, 0.7, 0.123], ["Se", "4e", 0.4386, 0.1655, 0.4836]], "relaxed_in": "r²SCAN+rVV10", "starting_structure": "a calculated one from the Alexandria database"}, "values": {"electron_mass_mₑ": 1.0, "electron_masses_by_direction_mₑ": {"along b": 0.4, "at 16° from a": 3.4, "at 16° from the normal to the ab plane": 11}, "electron_density_of_states_mass_mₑ": 2.7, "effective_density_of_conduction_states_at_300_K_per_cm3": 1.1e+20, "conduction_bottom_at": "zone-boundary point k = (0.5, 0, 0)", "distance_to_the_next_conduction_band_eV": 0.0, "hole_mass_mₑ": 1.3, "hole_masses_by_direction_mₑ": {"along b": 0.73, "at 7° from [10−1]": 1.6, "at 20° from [101]": 2.9}, "hole_density_of_states_mass_mₑ": 1.9, "effective_density_of_valence_states_at_300_K_per_cm3": 6.4e+19, "valence_top_at": "Γ", "distance_to_the_next_valence_band_eV": 0.0}, "ground_state": {"method": "r²SCAN+rVV10", "program": "dft", "energy_above_hull_meV_per_atom": 59, "magnetic_order": "none"}, "run_times": {"this_property": ["r²SCAN+rVV10 single point with band energies, 6 runs (20 atoms, 24 k-points): from 12 s (bands at 32 k-points) to 54 s (bands at 320 k-points) on 16 vCPUs (AMD EPYC), summing to 3.7 min.", "r²SCAN+rVV10 single point with band energies (20 atoms, 24 k-points, bands at 1 k-point): 15 s on 4 vCPUs (AMD EPYC).", "BoltzTraP2, band interpolation and Boltzmann transport (20 atoms, 8 bands, 726 irreducible k-points): 19 s on 4 vCPUs (AMD EPYC).", "Together these used 61 vCPU-minutes."]}}